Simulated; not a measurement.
{"formula": "YWN3", "space_group": "P2_1/m", "property": "point defect", "of": {"defect": "Y vacancy"}, "method": {"name": "r²SCAN supercell at one k-point, searched from several starting structures in PBEsol, corrected for its size, and set against HSE06's band edges", "program": "VASP 6.6.1, with our DFT code for the band edges and the permittivity, and pydefect 0.10.1 for the correction"}, "notes": ["Charges from +3 to −3 were calculated, in a supercell of 80 atoms whose images lie 10.9 Å apart. There, at one mean-value k-point, away from Γ, VASP relaxed 47 defect structures with PBEsol, and then, with r²SCAN, the best at each charge that the defect held. A relaxation stops, often at its first step in the second functional, once it is predicted to gain under 4 meV more in the first or 8 meV in the second, and that gain is counted. One that runs out of steps may have up to 50 meV left. The size correction (after Kumagai and Oba) uses a static permittivity of 13 to 24 by axis.", "Only the nearest neighbours are listed, so longer bonds may be left out.", "The remaining notes are on the crystal's structure and ground state.", "The gap in r²SCAN is typically 20 to 30% too narrow, by our tests."], "caution": "Some of these results are doubtful; see the notes after them.", "values": {"stable_charges": null, "transition_levels": null, "formation_energy_with_fermi_level_at_valence_band_top_eV": null, "formation_energy_with_fermi_level_in_mid_gap_eV": null}, "structure": {"cell": {"a": 5.714, "b": 3.633, "c": 7.924, "beta": 108.28}, "sites": [["Y", "2e", 0.2015, 0.25, 0.3998], ["W", "2e", 0.3847, 0.25, 0.8197], ["N", "2e", 0.0728, 0.25, 0.6539], ["N", "2e", 0.5612, 0.25, 0.6637], ["N", "2e", 0.6324, 0.25, 0.0904]], "relaxed_in": "r²SCAN", "starting_structure": "a calculated one from the Materials Project"}, "ground_state": {"method": "r²SCAN", "program": "our DFT code", "energy_above_hull_meV_per_atom": 36, "magnetic_order": "none"}, "notes_on_the_results": {"notes": ["The band edges are HSE06's, by our DFT code, 2.4 eV apart. Aligned by the mean electrostatic potential, HSE06's valence-band top lies 0.42 eV below r²SCAN's, and its conduction-band bottom 0.27 eV above r²SCAN's, whose gap is 1.70 eV with the supercell's settings. These values leave out spin–orbit coupling, which hardly changes the ground state's gap. Unless it is said below, a deep level stays put while those edges move, so its depth changes by that edge's shift.", "The defect's levels aren't settled, since at a charge of +3, +2, +1, 0 and −1 the whole cell rearranged. Started from the same rearrangement, the perfect supercell gains nothing that matters in PBEsol, so the rearrangement is the defect's own, and reaches too far for this cell.", "The study goes on without counting those runs of the defect, so none of the numbers below is settled. That leaves no calculated state at a charge of +3, +2 and 0, though one there may be stable. It may lie far lower, so any formation energy below may be far too high, and any charge beyond those that were calculated is a guess. As the Fermi level rises through the gap, the defect's charge goes from +1 to −3. (+1/−3) isn't settled: at a charge of 0, a state that holds its electron may be missing. Whatever that state's energy, the charges +1 and −1 cross 1.30 eV above the valence-band top and 1.08 eV below the conduction-band bottom, so the donor level is at least that deep. The charge of −3 may not be stable at all, since the state at a charge of 0 may lie lower.", "At a charge of −3, its 6 nearest N (at first 2.35 to 2.43 Å away) move about 0.15 Å outwards. At a charge of +1, one N atom nearby moves 1.9 Å, and then has 1 N at 1.25 Å.", "Formation energy, not settled: 6.27 eV with the Fermi level in mid-gap (5.71 eV at the valence-band top and 2.69 eV at the conduction-band bottom), with a chemical potential, counted from the element at 0 K, of −2.91 eV for Y, in equilibrium with elemental W and solid YN from the Materials Project. By these energies the crystal can't form from N₂ at 1000 K and 1 bar (−1.03 eV for N), so the growth that needs the least of that gas is taken, whether or not it is the best.", "At a charge of −2 the defect can capture an electron from the conduction-band bottom, which frees 1.36 eV. Its luminescence isn't settled, since its levels aren't, so these numbers are only for information. The atoms then move, by 1.5 amu^½ Å in mass-weighted distance, and give 0.50 eV to phonons, so the emission peaks at 0.86 eV. Of that relaxation, 0.19 eV is the correction for the cell's size, mostly for the ions' polarisation beyond it. The motion and its forces are only those within the cell. By the forces that set off that motion, the phonons' mean energy is 60 meV, and so the Huang–Rhys factor is 8.3. That makes the band 0.41 eV wide at half its height in the cold, and 0.45 eV at 300 K. The two states' parabolas cross 0.36 eV up, which is the classical barrier to capture without light. Any error in HSE06's gap passes into these energies. This capture is at the level (−2/−3), 1.03 eV above the valence-band top and 1.36 eV below the conduction-band bottom. That isn't among the levels above, since the state at a charge of −2 misses being stable by 0.01 eV where it comes nearest. In that state, with one unpaired electron and 60% of the atoms' spin on two N, its 6 nearest N (at first 2.35 to 2.43 Å away) move about 0.15 Å outwards.", "At a charge of +3, +2, +1 and −1 at least one starting structure didn't settle, or rearranged the whole cell, and is left out. At a charge of −1 or above, the vacancy's holes can bond the anions around it in many ways. So further starting structures brought those anions together, or moved one towards the empty site. The most promising new structures, if any, were also relaxed in r²SCAN, and count where it finds them clearly lower. A still lower one isn't ruled out.", "These further numbers aren't settled. States at a charge of +3, +2, +1, 0 and −1 aren't counted, since the whole cell rearranged. If they are counted, then by r²SCAN's own states, at +3, +2, +1, 0, −1, −2 and −3, (+1/−3) lies 1.11 eV below the conduction-band bottom, the metastable (+1/0) lies 0.88 eV below the conduction-band bottom, the uncounted state at a charge of +3 misses being stable by 0.88 eV, the uncounted state at a charge of +2 misses being stable by 1.75 eV, the uncounted state at a charge of 0 misses being stable by 0.23 eV and the uncounted state at a charge of −1 misses being stable by 0.04 eV. The formation energy in mid-gap is then 5.95 eV, under the conditions of growth that favour the defect most.", "The remaining notes are on the crystal's structure and ground state.", "The crystal lies 36 meV per atom above another structure of this formula, one from our own calculations in space group Pnma."], "on_the_method": {"known_error": "This sort of defect wasn't checked systematically, but donors' levels deeper than 0.1 eV were 0.4 eV from measured ones on average, and anion vacancies' 0.6 eV; formation energies were 0.5 eV off for Schottky and Frenkel pairs, nearly all in halides, and a like calculation of neutral oxygen vacancies was 0.8 eV off."}}, "run_times": {"this_property": ["Our DFT code, r²SCAN single point (10 atoms, 60 k-points): 7 s on 4 vCPUs (AMD EPYC).", "Our DFT code, HSE06 single point with band energies (10 atoms, 60 k-points, bands at 1 k-point): 62 s on 16 vCPUs (AMD EPYC).", "Our DFT code, r²SCAN single point with band energies (10 atoms, 120 k-points, bands at 4 k-points): 9 s on 4 vCPUs (AMD EPYC).", "Our DFT code, r²SCAN DFPT Γ-point phonons, permittivity and Born charges with their ground state (10 atoms, 96 k-points, further k-points of its own for the field's response): 36 s on 16 vCPUs (AMD EPYC).", "pydefect, finite-size charge corrections, 63 runs: 2 to 13 s each on 4 vCPUs, summing to 4.0 min.", "Its runs, timed or not, include those on the perfect crystal, and any on an element, but not those behind its hull of competing phases."]}}